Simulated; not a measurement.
{"series": "Core levels after adsorption of the compounds MCl5 on bare RuAl(110)", "what_changes": "the central atom M", "about": "These values are gathered from the members' own records, and the series may have further members that aren't given here. A pair of members is compared in the methods that have both. The methods disagree on it if two put it in opposite orders, each by more than any stated margin, and it's otherwise too close to tell if one is within that margin. Signs are counted likewise. A percentage is null where the mean size is within the margin. Agreement between methods doesn't show that they're right.", "quantities": [{"quantity": "shift of the named atom's line from the free molecule's, in eV", "methods_and_checks": ["Plane-wave PAW DFT in VASP 6.6.1, as the difference of total energies with and without a core hole, corrected on a surface for the hole's periodic images. Each functional takes the same structure, which r²SCAN+rVV10 in our DFT code relaxed, mostly from a learned potential's proposal. Each element's binding energies are tied to one measured line, so the functionals' agreement on their size shows little, and it's their changes between members that test them. The runs have a frozen core, and on our test molecules r²SCAN's 2p shifts of Al, Si, P and S were on average 6 to 7% larger than all-electron PySCF's, by up to 0.6 eV, and some metals' were off by as large a share or more. A small shift whose initial- and final-state parts nearly cancel can be off by a larger one. A member with unlike atoms of an element gives the sort that its note names. Unless the quantity names an element, that atom can be of another element from one member to the next, as the one that binds comes first. Outside metals each face has its own zero, its vacuum level, so a change of binding energy between faces includes that of their potentials, and spectra wouldn't show it as it stands. Members can differ in their site and coverage, and their own records have the known errors."], "members": [{"member": "NbCl5", "note": "3d5/2 of Nb in NbCl5, bonded to 5 Cl, and to Al of the surface; counted from free NbCl5's Nb bonded to 5 Cl; its sort is unchecked against measurements", "r²SCAN": -5.22, "RPBE": -5.08, "PBEsol": -4.86}, {"member": "TaCl5", "note": "4f7/2 of Ta in TaCl5, bonded to 5 Cl, and to Al of the surface; counted from free TaCl5's Ta bonded to 5 Cl; its sort is unchecked against measurements", "r²SCAN": -4.61, "RPBE": -4.48, "PBEsol": -4.28}], "agreement": {"margin": 0.1, "all methods": {"on_each_member's_sign": {"agree": 2, "disagree": 0}, "on_each_pair's_order": {"agree": 1, "disagree": 0}}, "RPBE against r²SCAN": {"on_each_member's_sign": {"agree": 2, "disagree": 0}, "on_each_pair's_order": {"agree": 1, "disagree": 0}, "mean_difference": 0.135, "mean_absolute_difference_as_percent_of_the_mean_size": 2.7, "mean_absolute_difference_in_changes_between_members_as_percent_of_their_mean_size": 1.6}, "PBEsol against r²SCAN": {"on_each_member's_sign": {"agree": 2, "disagree": 0}, "on_each_pair's_order": {"agree": 1, "disagree": 0}, "mean_difference": 0.345, "mean_absolute_difference_as_percent_of_the_mean_size": 7.0, "mean_absolute_difference_in_changes_between_members_as_percent_of_their_mean_size": 4.9}}}, {"quantity": "Cl 2p3/2 binding energy from the Fermi level, in eV", "methods_and_checks": ["Plane-wave PAW DFT in VASP 6.6.1, as the difference of total energies with and without a core hole, corrected on a surface for the hole's periodic images. Each functional takes the same structure, which r²SCAN+rVV10 in our DFT code relaxed, mostly from a learned potential's proposal. Each element's binding energies are tied to one measured line, so the functionals' agreement on their size shows little, and it's their changes between members that test them. The runs have a frozen core, and on our test molecules r²SCAN's 2p shifts of Al, Si, P and S were on average 6 to 7% larger than all-electron PySCF's, by up to 0.6 eV, and some metals' were off by as large a share or more. A small shift whose initial- and final-state parts nearly cancel can be off by a larger one. A member with unlike atoms of an element gives the sort that its note names. Unless the quantity names an element, that atom can be of another element from one member to the next, as the one that binds comes first. Outside metals each face has its own zero, its vacuum level, so a change of binding energy between faces includes that of their potentials, and spectra wouldn't show it as it stands. Members can differ in their site and coverage, and their own records have the known errors."], "members": [{"member": "NbCl5", "note": "2p3/2 of Cl in NbCl5, bonded to Nb, and to Ru of the surface; its sort is unchecked against measurements", "r²SCAN": 198.54, "RPBE": 198.6, "PBEsol": 198.66}, {"member": "MoCl5", "note": "2p3/2 of Cl in MoCl5, bonded to Mo, and to Ru of the surface; its sort is unchecked against measurements", "r²SCAN": 198.24, "RPBE": 198.37, "PBEsol": 198.44}, {"member": "TaCl5", "note": "2p3/2 of Cl in TaCl5, bonded to Ta, and to Ru of the surface; its sort is unchecked against measurements", "r²SCAN": 198.75, "RPBE": 198.81, "PBEsol": 198.86}, {"member": "WCl5", "note": "2p3/2 of Cl in WCl5, bonded to W, and to Ru of the surface; its own record has a doubt; its sort is unchecked against measurements", "r²SCAN": 198.54, "RPBE": 198.6, "PBEsol": 198.68}], "agreement": {"margin": 0.1, "all methods": {"on_each_member's_sign": {"agree": 4, "disagree": 0}, "on_each_pair's_order": {"agree": 5, "disagree": 0, "too_close_to_tell": 1}}, "RPBE against r²SCAN": {"on_each_member's_sign": {"agree": 4, "disagree": 0}, "on_each_pair's_order": {"agree": 5, "disagree": 0, "too_close_to_tell": 1}, "mean_difference": 0.0775, "mean_absolute_difference_as_percent_of_the_mean_size": 0.0, "mean_absolute_difference_in_changes_between_members_as_percent_of_their_mean_size": 13.7}, "PBEsol against r²SCAN": {"on_each_member's_sign": {"agree": 4, "disagree": 0}, "on_each_pair's_order": {"agree": 5, "disagree": 0, "too_close_to_tell": 1}, "mean_difference": 0.143, "mean_absolute_difference_as_percent_of_the_mean_size": 0.1, "mean_absolute_difference_in_changes_between_members_as_percent_of_their_mean_size": 19.0}}}, {"quantity": "shift from the substrate's own line, of a surface atom that the species has changed, in eV", "methods_and_checks": ["Plane-wave PAW DFT in VASP 6.6.1, as the difference of total energies with and without a core hole, corrected on a surface for the hole's periodic images. Each functional takes the same structure, which r²SCAN+rVV10 in our DFT code relaxed, mostly from a learned potential's proposal. Each element's binding energies are tied to one measured line, so the functionals' agreement on their size shows little, and it's their changes between members that test them. The runs have a frozen core, and on our test molecules r²SCAN's 2p shifts of Al, Si, P and S were on average 6 to 7% larger than all-electron PySCF's, by up to 0.6 eV, and some metals' were off by as large a share or more. A small shift whose initial- and final-state parts nearly cancel can be off by a larger one. A member with unlike atoms of an element gives the sort that its note names. Unless the quantity names an element, that atom can be of another element from one member to the next, as the one that binds comes first. Outside metals each face has its own zero, its vacuum level, so a change of binding energy between faces includes that of their potentials, and spectra wouldn't show it as it stands. Members can differ in their site and coverage, and their own records have the known errors."], "members": [{"note": "3d5/2 of surface Ru bonded to 6 Al and 4 Ru, and to Cl of the species; its sort is unchecked against measurements", "RPBE": 0.26, "PBEsol": 0.28}, {"note": "3d5/2 of surface Ru bonded to 6 Al and 4 Ru, and to Cl of the species; its sort is unchecked against measurements", "RPBE": 0.3, "PBEsol": 0.31}, {"note": "3d5/2 of surface Ru bonded to 6 Al and 4 Ru, and to Cl of the species; its sort is unchecked against measurements", "RPBE": 0.25, "PBEsol": 0.26}, {"note": "3d5/2 of surface Ru bonded to 6 Al and 4 Ru, and to Cl of the species; its own record has a doubt; its sort is unchecked against measurements", "RPBE": 0.31, "PBEsol": 0.32}]}]}